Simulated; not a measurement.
{"formula": "Ti2FeB2", "space_group": "P4/mbm", "property": "altermagnetism and spin splitting", "method": {"name": "r²SCAN", "program": "dft", "known_error": "Its classing of a given order agreed with a second analysis for all 137 antiferromagnets in our tests, so it is as sure as the calculated order and structure."}, "notes": ["The remaining notes are on the crystal's structure and ground state.", "r²SCAN puts the magnetic metals Cr, Fe and Co too low in energy beside many of their compounds, so one that has been made can seem unstable, most of all where that element is among its competing phases.", "r²SCAN can give a metal moments that are too large, or that the real one lacks, and can choose the wrong order."], "caution": "Some of these results are doubtful; see the notes after them.", "values": {"is_altermagnet": false, "largest_spin_moment_within_a_sphere_μB": 0.85, "best_other_order_less_best_altermagnet_meV_per_magnetic_atom": -0.7}, "structure": {"cell": {"a": 5.678, "c": 3.18}, "sites": [["Ti", "4g", 0.18, 0.68, 0], ["Fe", "2b", 0, 0, 0.5], ["B", "4h", 0.3886, 0.8886, 0.5]], "relaxed_in": "r²SCAN", "starting_structure": "a calculated one from the Alexandria database"}, "ground_state": {"method": "r²SCAN", "program": "dft", "energy_above_hull_meV_per_atom": 16, "magnetic_order": "antiferromagnetic"}, "notes_on_the_results": {"notes": ["In the calculated order, spins are parallel out to 3.18 Å, and opposed in half of the Fe–Fe pairs at 4.01 Å and in half at 5.12 Å. The real crystal's pattern can be another.", "It isn't an altermagnet, since a translation takes one spin's atoms to the other's, which makes the two spins' bands the same at every k-point. Of the orders that were searched, the best altermagnet lies within 4 meV per Fe of it, which is too close to rank. That compares the best order of each sort on the structure and k-points of the search's rougher runs, and so leaves out what each gains by relaxing."]}}